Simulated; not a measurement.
{"formula": "Li6Zn3(BO3)4", "space_group": "P-1", "property": "band gap", "method": {"name": "HSE06, without phonons or spin–orbit coupling, but for the values that name the coupling", "program": "dft", "known_error": "In our tests on crystals other than halides to which it gave 4 to 6 eV, HSE06 missed 14 measured band gaps by 0.4 eV on average, nearly always too narrow, and 28 edges of absorption by as much, either way."}, "notes": ["Coordinates of k are in the reciprocal axes of the conventional cell."], "values": {"band_gap_eV": 5.61, "gap_type": "indirect", "valence_top_at": "zone-boundary point k = (0.5, 0, 0)", "conduction_bottom_at": "Γ", "least_direct_gap_eV": 5.92, "least_direct_gap_at": "Γ", "band_gap_with_spin_orbit_eV": 5.61}, "structure": {"cell": {"a": 4.943, "b": 9.447, "c": 11.918, "alpha": 105.54, "beta": 101.79, "gamma": 104.2}, "sites": [["Li", "2i", 0.1135, 0.1501, 0.413], ["Li", "2i", 0.2087, 0.6268, 0.1775], ["Li", "2i", 0.2317, 0.9193, 0.2211], ["Li", "2i", 0.2612, 0.0968, 0.0648], ["Li", "2i", 0.2872, 0.3852, 0.5443], ["Li", "2i", 0.3742, 0.5342, 0.8166], ["Zn", "2i", 0.1579, 0.7326, 0.946], ["Zn", "2i", 0.2538, 0.1793, 0.6894], ["Zn", "2i", 0.3563, 0.7229, 0.6529], ["B", "2i", 0.1867, 0.4095, 0.3016], ["B", "2i", 0.2242, 0.9471, 0.8154], ["B", "2i", 0.2834, 0.7907, 0.4291], ["B", "2i", 0.2888, 0.3067, 0.9351], ["O", "2i", 0.0056, 0.7175, 0.0794], ["O", "2i", 0.0105, 0.7928, 0.4406], ["O", "2i", 0.0218, 0.444, 0.2108], ["O", "2i", 0.0666, 0.3461, 0.3785], ["O", "2i", 0.0726, 0.0065, 0.7384], ["O", "2i", 0.121, 0.9185, 0.9087], ["O", "2i", 0.3629, 0.8161, 0.3305], ["O", "2i", 0.4089, 0.3507, 0.8501], ["O", "2i", 0.4493, 0.2825, 0.0329], ["O", "2i", 0.4725, 0.7591, 0.514], ["O", "2i", 0.4746, 0.9162, 0.7972], ["O", "2i", 0.4839, 0.4391, 0.317]], "relaxed_in": "r²SCAN", "starting_structure": "a measured one from the Crystallography Open Database"}, "ground_state": {"method": "r²SCAN", "program": "dft", "energy_above_hull_meV_per_atom": 0, "band_gap_eV": 4.3, "magnetic_order": "none"}, "notes_on_the_results": {"notes": ["Spin–orbit coupling doesn't change the gap in r²SCAN on this structure, and so is taken not to change HSE06's."]}, "run_times": {"this_property": ["HSE06 single point with band energies (50 atoms, 12 k-points, bands at 4 k-points): 45 s on 16 vCPUs (Intel Xeon).", "r²SCAN+SOC single point with band energies (50 atoms, 24 k-points, with a search for the band edges over many further k-points): 39 s on 16 vCPUs (AMD EPYC).", "Together these used 22 vCPU-minutes.", "Of these, the runs added for a study of the band edges with spin–orbit coupling (methods run: r²SCAN+SOC) used 10 vCPU-minutes.", "A calculation may also rest on runs that weren't added for it."]}}